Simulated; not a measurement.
{"formula": "Sr2Cr3O8", "space_group": "P-1", "property": "effective masses", "method": {"name": "r²SCAN+U without spin–orbit coupling or phonons, as the bare bands' conductivity masses, averaged over each edge's carriers at 300 K", "program": "The DFT code and BoltzTraP2 26.3.1"}, "notes": ["A carrier's mass is the harmonic mean over directions.", "The distance to the next band is the least at one k-point, among the states within 0.1 eV of the edge.", "A density-of-states mass is that of one band with both spins which would hold as many carriers.", "The moments are held in their order, which a real crystal may have lost at 300 K. Another order, even of nearly the same energy, can halve or double a heavy mass.", "These masses can depend strongly on the U, and with the same U two codes differed by a quarter in one of our tests. Real carriers in such a crystal may hop as small polarons, which are left out.", "Coordinates of k are in the reciprocal axes of the conventional cell.", "The remaining notes are on the crystal's structure and ground state.", "r²SCAN+U can choose the wrong magnetic order, or give one to a crystal that really has none.", "With a U, an order of the d orbitals can distort a crystal far more than it really does."], "caution": "Some of these results are doubtful; see the notes after them.", "structure": {"cell": {"a": 5.065, "b": 5.984, "c": 6.46, "alpha": 63.52, "beta": 72.38, "gamma": 89.98}, "sites": [["Sr", "2i", 0.1762, 0.7194, 0.5519], ["Cr", "1a", 0, 0, 0], ["Cr", "2i", 0.4895, 0.2609, 0.9973], ["O", "2i", 0.1106, 0.6963, 0.1743], ["O", "2i", 0.1231, 0.121, 0.1923], ["O", "2i", 0.4017, 0.0902, 0.8114], ["O", "2i", 0.4806, 0.5845, 0.796]], "relaxed_in": "r²SCAN+U (U = 1 eV on Cr)", "starting_structure": "a guess, made by putting other elements into a known structure and scaling its cell"}, "values": {"electron_mass_mₑ": 4.0, "electron_masses_by_direction_mₑ": {"at 14° from [01−1]": 2.1, "at 6° from [10−1]": 6.6, "at 14° from [110]": 8.8}, "electron_density_of_states_mass_mₑ": 2.9, "effective_density_of_conduction_states_at_300_K_per_cm3": 1.3e+20, "conduction_bottom_at": "zone-boundary point k = (0.5, 0, 0)", "distance_to_the_next_conduction_band_of_its_spin_eV": 0.3, "distance_to_the_conduction_bottom_of_the_other_spin_eV": 1.86, "hole_mass_mₑ": 3.1, "hole_masses_by_direction_mₑ": {"at 5° from b": 2.1, "at 19° from [101]": 3.5, "at 24° from the normal to the ab plane": 4.8}, "hole_density_of_states_mass_mₑ": 3.4, "effective_density_of_valence_states_at_300_K_per_cm3": 1.6e+20, "valence_top_at": "near k = (0.24, 0.36, −0.19)", "distance_to_the_next_valence_band_of_its_spin_eV": 0.11, "distance_to_the_valence_top_of_the_other_spin_eV": 1.15}, "ground_state": {"method": "r²SCAN+U", "program": "dft", "energy_above_hull_meV_per_atom": 85, "magnetic_order": "ferromagnetic", "kind_of_order_is_decided_in_this_method": false}, "notes_on_the_results": {"notes": ["HSE06 puts the valence top at zone-boundary point k = (0.5, 0, 0), so the holes' masses may differ from these.", "The gap of these bands, 0.60 eV, is well under HSE06's, 2.13, but HSE06 can overstate the gaps of such compounds, so either may be the nearer.", "The remaining notes are on the crystal's structure and ground state.", "The crystal's relaxation began in space group C2/m with 13 atoms in the primitive cell, and didn't keep that symmetry.", "The magnetic order is undecided, since the lowest states are too close to rank with confidence.", "The gap depends on the order: in r²SCAN+U and on the same k-points, another state, with opposed spins and no net moment, has a gap that is 0.16 eV wider.", "In our tests on oxides of tetravalent or pentavalent Cr, so narrow a gap in r²SCAN with a U was typically a quarter of HSE06's. So it may be several times too narrow, though the only one that we could set against measurement was too wide."], "on_the_method": {"known_error": "We have no test on magnets or on bands as narrow as its electrons' and holes', whose masses depend strongly on the functional and the U, and whose real carriers often hop as small polarons."}}, "run_times": {"this_property": ["r²SCAN+U single point with band energies, 5 runs (13 atoms, 240 k-points, spin-polarised): from 29 s (bands at 170 k-points) to 47 s (bands at 320 k-points) on 16 vCPUs (AMD EPYC), summing to 3.0 min.", "BoltzTraP2, band interpolation and Boltzmann transport (13 atoms, 6 bands, 569 irreducible k-points): 13 s on 4 vCPUs (AMD EPYC).", "Together these used 49 vCPU-minutes."]}}